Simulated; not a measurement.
{"formula": "CaAu2SnSe4", "space_group": "I222", "property": "Seebeck coefficient against doping and temperature", "of": {"carriers": "electrons"}, "method": {"name": "Boltzmann equation at a constant relaxation time, on r²SCAN's bands with spin–orbit coupling and without rVV10", "program": "The DFT code and BoltzTraP2 26.3.1", "known_error": "In our only tests with gaps over 1 eV in r²SCAN, on three oxides and TiCoSb, whose gaps reach 2.2 eV, it fell short of all 14 measured coefficients, typically by a third."}, "notes": ["Each mass is that of one parabolic band with as many electrons and the same conductivity or Seebeck coefficient.", "The values without an axis are for grains of all orientations side by side.", "While one sign of carrier conducts, the coefficient depends on how the relaxation time changes with energy, and not on its length. The second set of values has scattering in proportion to the density of states, which in doped crystals missed measurements by more, nearly always falling short, and sometimes had the wrong sign.", "Doping only moves the Fermi level in the static crystal's bands, which is crude at 10²¹ per cm³. Phonon drag and polarons are left out, and whether the crystal can be so doped or so heated isn't calculated.", "The remaining notes are on the crystal's structure and ground state.", "The gap in r²SCAN+rVV10 is typically 20 to 30% too narrow, by our tests."], "caution": "Some of these results are doubtful; see the notes after them.", "structure": {"cell": {"a": 6.697, "b": 7.294, "c": 8.876}, "sites": [["Ca", "2a", 0, 0, 0], ["Au", "4h", 0.5, 0.2853, 0], ["Sn", "2d", 0, 0.5, 0], ["Se", "8k", 0.2111, 0.288, 0.8337]], "relaxed_in": "r²SCAN+rVV10", "starting_structure": "a calculated one from the Alexandria database"}, "values": {"net_doping_per_cm3": [1e+18, 1e+19, 1e+20, 1e+21], "seebeck_coefficient_microvolt_per_K": {"300 K": [-424, -232, -90, -53], "600 K": [-541, -346, -177, -82], "900 K": [-629, -434, -249, -106]}, "seebeck_coefficient_with_scattering_by_density_of_states_microvolt_per_K": {"300 K": [-376, -183, -26, 62], "600 K": [-460, -264, -84, 41], "900 K": [-533, -336, -147, 9]}, "seebeck_coefficient_by_axis_microvolt_per_K": {"a": {"300 K": [-423, -230, -88, -56], "600 K": [-539, -344, -176, -82], "900 K": [-628, -432, -247, -104]}, "b": {"300 K": [-418, -225, -84, -34], "600 K": [-528, -333, -163, -62], "900 K": [-611, -416, -231, -87]}, "c": {"300 K": [-455, -261, -113, -72], "600 K": [-582, -386, -212, -108], "900 K": [-668, -473, -285, -132]}}, "conductivity_over_relaxation_time_1e18_per_ohm_m_s": {"300 K": [0.058, 0.58, 5.1, 24], "600 K": [0.046, 0.46, 4.0, 20], "900 K": [0.03, 0.29, 2.7, 16]}, "conductivity_over_relaxation_time_by_axis_1e18_per_ohm_m_s": {"a": {"300 K": [0.085, 0.84, 7.2, 34], "600 K": [0.066, 0.65, 5.6, 28], "900 K": [0.042, 0.42, 3.7, 22]}, "b": {"300 K": [0.072, 0.7, 5.7, 22], "600 K": [0.053, 0.52, 4.3, 18], "900 K": [0.032, 0.31, 2.8, 14]}, "c": {"300 K": [0.019, 0.2, 2.3, 16], "600 K": [0.02, 0.2, 2.0, 13], "900 K": [0.016, 0.16, 1.5, 11]}}, "undoped_seebeck_coefficient_microvolt_per_K": {"600 K": -185, "900 K": 9}, "undoped_seebeck_coefficient_with_scattering_by_density_of_states_microvolt_per_K": {"600 K": -465, "900 K": -117}, "undoped_seebeck_coefficient_by_axis_microvolt_per_K": {"a": {"600 K": -871, "900 K": -503}, "b": {"600 K": -8, "900 K": 164}, "c": {"600 K": 417, "900 K": 329}}, "undoped_conductivity_over_relaxation_time_1e18_per_ohm_m_s": {"600 K": 1.3e-05, "900 K": 0.0016}, "undoped_conductivity_over_relaxation_time_by_axis_1e18_per_ohm_m_s": {"a": {"600 K": 1.3e-05, "900 K": 0.0014}, "b": {"600 K": 1.7e-05, "900 K": 0.002}, "c": {"600 K": 9.4e-06, "900 K": 0.0013}}, "undoped_carriers_of_each_sign_per_cm3": {"600 K": 160000000000000.0, "900 K": 2.6e+16}, "fermi_level_above_the_conduction_band_bottom_eV": {"300 K": [-0.06, 0.0, 0.12, 0.3], "600 K": [-0.19, -0.07, 0.07, 0.26], "900 K": [-0.37, -0.19, -0.01, 0.22]}, "conductivity_mass_in_electron_masses": {"300 K": [0.48, 0.49, 0.56, 1.2], "600 K": [0.61, 0.62, 0.71, 1.4], "900 K": [0.95, 0.96, 1.1, 1.8]}, "seebeck_mass_in_electron_masses": {"300 K": [0.58, 0.58, 0.69, 1.8], "600 K": [0.72, 0.73, 0.85, 1.4], "900 K": [0.96, 0.97, 1.0, 1.3]}, "highest_power_factor_over_relaxation_time_1e10_W_per_m_K2_s": {"300 K": 6.8, "600 K": 15, "900 K": 21}, "doping_at_that_power_factor_per_cm3": {"300 K": 1e+21, "600 K": 4e+20, "900 K": 4e+20}, "seebeck_coefficient_at_that_power_factor_microvolt_per_K": {"300 K": -53, "600 K": -109, "900 K": -158}, "with_a_coefficient_of_at_least_100_microvolt_per_K": {"highest_power_factor_over_relaxation_time_1e10_W_per_m_K2_s": {"300 K": 4.1}, "doping_at_that_power_factor_per_cm3": {"300 K": 8e+19}, "seebeck_coefficient_at_that_power_factor_microvolt_per_K": {"300 K": -101}}, "gap_of_these_bands_eV": 1.32}, "ground_state": {"method": "r²SCAN+rVV10", "program": "dft", "energy_above_hull_meV_per_atom": 93, "magnetic_order": "none"}, "notes_on_the_results": {"notes": ["The bands have a gap of 1.32 eV, against a gap of 1.38 eV without spin–orbit coupling.", "Within 0.3 eV of their bottom, the conduction bands have minima at Γ (one valley) and at the zone-boundary point k = (0, 0, 1) (one valley, 0.11 eV higher). Here k is in the reciprocal axes of the conventional cell. Valleys with a barrier of under 15 meV between them count as one. Where two bands cross, the interpolation can make the crossing look like a valley.", "The sums count the calculated bands' states within 1.2 eV of the band edges, with BoltzTraP2's limit on the Fermi function's argument (fd._FD_XMAX) set to 60. For the second set, our script finds the mean squared velocity at each energy in bins of 0.005 meV, on up to eight randomly shifted k-meshes.", "BoltzTraP2 interpolated the bands from 174 k-points that symmetry leaves distinct, and misses further points near the edges by about 1 meV. As a check, the sums were repeated with those further points in the interpolation, with other random shifts. That changes the given tables of Seebeck coefficients and conductivities by 1% or less, with a coefficient's size taken as at least 86 μV/K and at most 500.", "The undoped values hang on the gap, and the coefficient above all on the assumption that electrons and holes have the same relaxation time. At 900 K the two sets disagree even in its sign, so the bands alone don't settle it. At 600 and 900 K they hold only for a perfect crystal, since a real one's defects can outnumber so few carriers. At 300 K so few carriers cross the gap that they aren't given.", "The highest power factor is sought among the dopings of 10¹⁷ to 10²¹ per cm³ that give the coefficient the carriers' own sign, and leave the Fermi level within 0.5 eV of the gap. At 300 K it is still rising at one of those limits. At 300 K its coefficient is under 100 μV/K in size, so the carriers' own conduction of heat would leave a poor thermoelectric."]}, "run_times": {"this_property": ["r²SCAN single point, 2 runs (8 atoms): 9 s (48 k-points) and 18 s (192 k-points) on 4 vCPUs (AMD EPYC).", "r²SCAN single point with band energies, 2 runs (8 atoms, 48 k-points): 10 s (bands at 8 k-points) and 22 s (bands at 70 k-points) on 4 vCPUs (AMD EPYC).", "r²SCAN+SOC single point with band energies, 3 runs (8 atoms, 48 k-points): from 38 s (bands at 87 k-points) to 68 s (bands at 81 k-points) on 16 vCPUs (Intel Xeon), summing to 2.5 min.", "BoltzTraP2, band interpolation and Boltzmann transport, 2 runs (8 atoms, 12 bands): 21 s (174 irreducible k-points) and 22 s (206 irreducible k-points) on 4 vCPUs (AMD EPYC).", "BoltzTraP2, band interpolation and search for valleys (8 atoms, 12 bands, 174 irreducible k-points): 2 s on 4 vCPUs (AMD EPYC).", "Together these used 46 vCPU-minutes."]}}